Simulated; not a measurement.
{"formula": "CaLaON", "space_group": "P4/mmm", "property": "Bader charges", "method": {"name": "r²SCAN, with Bader's analysis of the density", "program": "our DFT code", "known_error": "In our tests on over 100 crystals, our DFT code's and VASP's mean charges of an element differed by 0.01 e in the median, and by about 0.3 e at most, in perchlorates, where our DFT code's match a calculation with all the electrons."}, "notes": ["A Bader charge is not an oxidation state: in a salt it's usually smaller, and in an alloy it also counts how the atoms share the space.", "Our own script averages the atoms' charges, and gives any maximum of the density on a bond between two like atoms of a non-metal or metalloid to those atoms."], "caution": "The crystal's structure or ground state is in some doubt; see the notes after the results.", "values": {"mean_charges_e": {"Ca": 1.51, "La": 1.86, "O": -1.5, "N": -1.87}, "mean_basin_volumes_Å3": {"Ca": 12.8, "La": 19.2, "O": 16.9, "N": 17.6}}, "structure": {"cell": {"a": 3.635, "c": 5.031}, "sites": [["Ca", "1a", 0, 0, 0], ["La", "1d", 0.5, 0.5, 0.5], ["O", "1c", 0.5, 0.5, 0], ["N", "1b", 0, 0, 0.5]], "relaxed_in": "r²SCAN", "starting_structure": "a calculated one from the Open Quantum Materials Database"}, "ground_state": {"method": "r²SCAN", "program": "our DFT code", "energy_above_hull_meV_per_atom": 71, "magnetic_order": "none"}, "notes_on_the_results": {"notes": ["The remaining notes are on the crystal's structure and ground state.", "In r²SCAN, a gap as narrow as this crystal's is often half the real one, or less."]}, "run_times": {"this_property": ["Our DFT code, r²SCAN single point with Bader charges (4 atoms, 576 k-points): 6 s on 4 vCPUs (AMD EPYC)."]}}